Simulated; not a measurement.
{"formula": "In2V3Cl8", "space_group": "C2/m", "property": "magnetic ordering temperature, exchange couplings and magnons", "method": {"name": "r²SCAN+U+rVV10 (U = 1 eV on V) fit to collinear orders' energies, with a classical Monte Carlo", "program": "The DFT code and UppASD 6.0.2", "known_error": "On oxides and fluorides with a U it was mostly too low, and came within a quarter of the measured ordering temperature for 7 of 9 in our first test but only 1 of 11 in a second, where it gave 0.1 to 2 times the measured one, and it was far too high for a ferromagnetic iodide."}, "notes": ["The couplings are from the energies of collinear orders, with the relaxed crystal held. 16 runs were made, in cells of up to 26 atoms. The k-meshes have 18 to 30 points.", "The Curie–Weiss temperature is much rougher than an ordering temperature, and can have the wrong sign where couplings compete.", "A coupling's neighbours are the number of such pairs that an atom of its first site has, on average.", "With the same couplings, quantum spins S would have mean-field and Curie–Weiss temperatures (S + 1)/S times as large as these classical ones.", "With a U the couplings and magnons may still be too strong. Classical spins order too low, which can hide that in the temperature.", "An element's sites are numbered as they come in the structure.", "The remaining notes are on the crystal's structure and ground state.", "In our tests on five chlorides and bromides, the gap in r²SCAN with a U was up to 1.5 eV too narrow.", "r²SCAN+U+rVV10 can choose the wrong magnetic order, or give one to a crystal that really has none."], "caution": "Some of these results are doubtful; see the notes after them.", "values": {"neel_temperature_K": 18, "mean_field_temperature_K": 69, "curie_weiss_temperature_K": -93, "model_keeps_the_order": true, "magnon_bandwidth_meV": 13, "fastest_magnon_speed_km_per_s": 5.5, "mean_spins_with_what_they_induce_μB": {"V1": 3.0, "V2": 3.0}, "chief_couplings": [{"pair": "V2–V2", "distance_Å": 3.58, "neighbours": 1, "spins": "opposed", "J_meV": -10.6}, {"pair": "V2–V2", "distance_Å": 3.71, "neighbours": 1, "spins": "parallel", "J_meV": -4.4}, {"pair": "V2–V2", "distance_Å": 6.3, "neighbours": 2, "spins": "parallel", "J_meV": -0.08}, {"pair": "V2–V2", "distance_Å": 7.25, "neighbours": 2, "spins": "opposed", "J_meV": -0.26}, {"pair": "V1–V2", "distance_Å": 3.66, "neighbours": 4, "spins": "opposed", "J_meV": -5.1}, {"pair": "V1–V2", "distance_Å": 6.28, "neighbours": 4, "spins": "parallel", "J_meV": -0.08}]}, "structure": {"cell": {"a": 15.637, "b": 7.291, "c": 6.302, "beta": 106.33}, "sites": [["In", "4i", 0.2791, 0, 0.8456], ["V", "2a", 0, 0, 0], ["V", "4h", 0, 0.2546, 0.5], ["Cl", "4i", 0.092, 0, 0.3973], ["Cl", "4i", 0.4007, 0, 0.5665], ["Cl", "8j", 0.0918, 0.2393, 0.8917]], "relaxed_in": "r²SCAN+U+rVV10 (U = 1 eV on V)", "starting_structure": "a calculated one from the Alexandria database"}, "ground_state": {"method": "r²SCAN+U+rVV10", "program": "dft", "energy_above_hull_meV_per_atom": 44, "magnetic_order": "antiferromagnetic"}, "notes_on_the_results": {"notes": ["They are fitted to E = −Σ J e·e over pairs of unit vectors, so a positive J favours parallel spins. There are 8 couplings, out to 7.8 Å, which take in those of longer bonds. Of the couplings, 2 are too small to tell from none, and taken as none. The fit has no separate term for 3 bonds within that reach, the shortest at 7.29 Å, so their couplings are either missing or taken in by others. The fit misses the energies by 0.06 meV per spin, where those energies span 21 meV per spin.", "All of one atom's couplings add up to: V1 +19.9, V2 +16.5 meV. In such a sum each counts as positive where it favours this order. In the model, parallel spins lie 21 meV per spin above this order, with the structure held.", "In the model this order is stable against every small turn, so no spiral, canting or other order lies lower.", "In one direction its order has next to no stiffness, since its layers or chains are hardly coupled or since couplings cancel, and a lone layer or chain of such spins never quite orders. So the Monte Carlo's figure is only an estimate: the temperature at which the order spreads across the finite sample that was simulated, or across one of its layers. Whether and where the real crystal orders would depend on its anisotropy and on quantum fluctuations, which are left out.", "The magnons are from linear spin-wave theory without anisotropy. The long waves' speed in the slowest direction couldn't be settled."]}, "run_times": {"this_property": ["r²SCAN+U+rVV10 single point, 14 runs (26 atoms, spin-polarised): from 12 s (24 k-points) to 28 s (18 k-points) on 16 vCPUs, summing to 4.3 min.", "r²SCAN+U+rVV10 single point, 2 runs (13 atoms, 30 k-points, spin-polarised): 19 to 25 s each on 4 vCPUs (Intel Xeon).", "UppASD, classical Heisenberg Monte Carlo temperature scan with the model's ground state and spin waves (6 spins and 28 couplings per cell, supercells of some thousands of spins): 23 s on 16 vCPUs (AMD EPYC).", "Together these used 79 vCPU-minutes."]}}